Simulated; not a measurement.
{"material": "amorphous SiO₂/largely crystalline HfO₂ with an oxide layer of Gd, at 10.9×10¹⁴ cations/cm²", "family": "thinner and thicker dipole layers between amorphous silica and largely crystalline hafnia", "design": {"dopant": "Gd", "codopant": null, "share": 50, "cations": 12}, "added_cations_1e14_per_cm2": {"Gd": 10.88}, "method": "Learned potentials made this structure. NEP89 quenched the two films, and PET-MAD relaxed them, and then, with every mass set to 25 u, melted the middle of the stack at 5000 K, held it at 3200 K for 4.5 ps, cooled it to 1400 K in 9 ps and then to 100 K, and relaxed it. r²SCAN in VASP at 420 eV (PAW, Γ point, dipole correction) then relaxed it for up to 12 steps, towards 0.12 eV/Å. Atoms tagged 0 stayed where the potentials put them, and those tagged 2 moved as one body. A threshold shift is the vacuum step of a blank, which is the same stack with a layer of HfO₂, less this stack's. The learned potential is poor for open 4f shells, so it melted Y in place of Gd, and only the DFT relaxation tells the two apart. There Gd is trivalent, with its 4f electrons held in the core, so their levels are left out of the gap. Our DFT code has no PAW file of Eu, Gd or Yb with 4f in the core, so VASP calculated these cells. The undoped ones are our DFT code's. The blank's layer has as many cations as this one. What HSE06 adds to the blank is taken from a blank with eight. No cell was tested for whether bonds still join the silica to the hafnia.", "check_against_measurements": "At this dose the method failed its check. With La, Al and Y, mean shifts from the blank were 0.37 V off, where predicting no shift gives 0.29, though the three came out in the measured order. From the stack with no layer, which wasn't the check's zero, they were 0.20 V off. The measured values were interpolated or scaled from other doses, and the other elements and quantities are unchecked at this one. Measured with Gd alone, in other stacks: about −0.35 V from a cap of unknown dose, though +0.11 V without the gate's silicon overlayer (Caraveo-Frescas et al., Applied Physics Letters, 2012).", "limits": "There is no silicon channel, gate metal or fixed charge, and the layer was put at the interface by hand. The potentials have no explicit long-range electrostatics. PET-MAD's energies favour large dipoles more than r²SCAN's do, so it probably exaggerates differences between layers. The slab's free faces can set its gap. The melt's height is fixed by an assumed volume for each oxide, which the added thickness mostly repeats.", "note": "This is one small glass. Its step scatters from glass to glass by 0.6 to 1.2 V, depending on the layer, so only the mean of many is a prediction. A state's shares are of its weight inside VASP's PAW spheres, and another division would give other shares.", "zero_of_the_shifts": "The blank only adds HfO₂ to HfO₂, which should shift nothing, yet its vacuum step lies 0.41 ± 0.05 V from that of the stack with no layer, for an unknown cause. So the zero of these shifts is unsure by about that much, and those from the blank were mostly more negative than the measured ones.", "threshold_shift_of_all_cells_V": {"mean": -0.701, "standard_error": 0.078, "cells": 128, "mean_from_the_stack_with_no_layer": -0.291}, "r2SCAN": {"vacuum_step_hafnia_less_silica_eV": -1.555, "slab_gap_eV": 4.096, "highest_filled_state_shares": {"O": 0.9, "Si": 0.0, "Hf": 0.05, "Gd": 0.05}, "lowest_empty_state_shares": {"O": 0.19, "Si": 0.01, "Hf": 0.44, "Gd": 0.36}, "threshold_shift_V": -0.428, "largest_force_left_eV_per_angstrom": 0.977, "dopants": {"Gd": {"effective_coordination_number": 5.59, "oxygen_bond_angstrom": 2.306, "share_of_its_oxygens_on_Si": 0.4, "share_of_its_oxygens_on_Hf": 0.57}}, "Si_O_Si_bridges": 41, "oxygens_on_one_Si": 14, "O_O_bonds": 0}, "structure_from_the_learned_potentials": {"cell_angstrom": [10.5, 10.5, 31.0], "elements": "O Si O O O O O O O O O O O Si Si Si O O Si Si O O O O Si Si O Si Si O Si O Si O O O O Si O Si Si O O O Si O O O O O Si O O O O O O O Si O Si O Si O O Si Si Si Si O O O Hf O O Hf Hf O O O O O O O O O O O O Hf O O O Hf O Hf O O O O O O Hf O Hf O O Hf Hf Hf O O Hf O O O Hf Hf O O O O Hf O Hf Hf O Hf O Hf O Hf O O Hf Hf O O O Hf O O O Hf O O Gd O Gd Gd O O Gd Gd Gd Gd Gd O O Gd O O O O O O O O O O Gd O Gd Gd", "tags": "011001110001000011001101111100011001001110000010100101100001111000110011111211222221112122211112112122211122112122221122112121221122211222111212111111111111111111111111111111", "positions_angstrom": [[9.02, 7.674, 6.283], [8.263, 8.142, 12.493], [3.638, 8.185, 10.587], [6.569, 7.898, 8.893], [5.704, 0.952, 7.934], [5.682, 9.001, 16.826], [9.527, 8.043, 13.5], [2.684, 1.793, 9.889], [7.184, 9.766, 6.345], [5.627, 4.313, 5.717], [6.888, 3.154, 7.602], [0.335, 10.449, 12.868], [9.786, 10.264, 6.242], [10.114, 6.482, 6.621], [3.222, 9.884, 6.563], [6.782, 3.162, 5.973], [7.59, 9.67, 12.814], [9.764, 2.631, 15.058], [4.653, 4.762, 6.982], [9.652, 3.538, 6.257], [5.02, 6.193, 10.185], [2.407, 5.814, 10.8], [3.261, 10.345, 8.115], [6.05, 2.68, 9.975], [3.884, 8.277, 12.185], [3.334, 6.726, 9.904], [1.653, 10.002, 10.449], [9.716, 8.073, 15.14], [9.175, 4.836, 8.879], [6.327, 1.685, 5.483], [5.993, 0.391, 6.411], [6.87, 10.043, 10.307], [1.658, 10.13, 12.083], [0.166, 2.249, 6.116], [3.303, 5.57, 6.558], [0.054, 9.337, 15.674], [5.41, 5.811, 7.948], [2.508, 6.942, 6.975], [5.626, 6.314, 16.023], [6.748, 2.759, 11.465], [7.727, 8.834, 9.588], [2.224, 7.022, 8.568], [3.272, 8.268, 6.483], [9.987, 6.098, 8.213], [8.67, 9.215, 6.773], [1.891, 0.118, 5.942], [8.51, 8.138, 10.868], [4.352, 3.371, 7.819], [6.184, 1.324, 12.168], [10.084, 5.055, 5.811], [0.534, 0.724, 6.645], [9.826, 4.501, 10.298], [1.067, 7.062, 6.264], [3.024, 3.395, 12.262], [4.06, 6.864, 12.984], [8.748, 9.251, 8.395], [8.274, 3.358, 5.402], [9.363, 3.619, 7.841], [5.638, 2.512, 8.408], [0.632, 2.526, 11.401], [6.385, 10.251, 11.83], [5.098, 9.397, 12.38], [9.857, 3.539, 11.593], [4.597, 10.316, 5.843], [0.81, 0.624, 8.275], [6.348, 6.304, 9.148], [2.246, 2.279, 11.395], [5.459, 7.456, 17.24], [2.168, 0.381, 9.164], [7.698, 5.417, 9.143], [7.175, 7.085, 12.956], [10.278, 4.475, 12.883], [0.198, 7.486, 20.083], [5.522, 8.728, 19.956], [3.298, 4.424, 17.295], [1.937, 0.705, 25.166], [1.787, 10.14, 21.515], [0.212, 6.014, 21.518], [3.686, 7.104, 25.598], [3.686, 9.911, 25.538], [7.185, 9.913, 25.546], [7.188, 1.854, 25.596], [3.687, 4.662, 25.543], [7.243, 3.556, 21.938], [2.094, 3.344, 19.782], [5.455, 3.587, 19.949], [8.926, 4.708, 23.59], [1.757, 8.933, 19.93], [8.935, 7.43, 23.782], [8.936, 0.708, 25.168], [5.435, 9.956, 23.584], [7.354, 0.852, 21.579], [8.617, 3.658, 19.655], [5.408, 10.114, 21.432], [0.11, 8.736, 21.943], [1.937, 5.956, 25.17], [6.324, 2.923, 17.356], [3.739, 5.902, 21.265], [8.925, 9.957, 23.584], [8.908, 9.0, 19.843], [7.184, 4.664, 25.552], [5.435, 4.708, 23.589], [5.438, 0.706, 25.17], [0.267, 4.415, 17.15], [3.812, 2.314, 20.086], [3.722, 8.842, 21.938], [3.686, 1.852, 25.596], [0.187, 3.292, 24.07], [9.019, 10.213, 21.52], [1.845, 4.725, 21.273], [1.934, 4.704, 23.588], [6.692, 6.985, 18.274], [3.688, 8.542, 24.067], [1.937, 2.177, 23.778], [5.437, 7.429, 23.785], [1.934, 9.952, 23.583], [5.368, 4.804, 21.562], [9.021, 4.75, 21.334], [0.184, 9.912, 25.536], [0.187, 7.104, 25.596], [3.467, 0.762, 21.307], [5.514, 0.997, 19.869], [0.187, 8.541, 24.066], [2.288, 1.844, 15.372], [7.186, 3.297, 24.073], [7.183, 2.305, 20.161], [7.188, 7.106, 25.598], [3.687, 3.293, 24.07], [0.138, 3.596, 21.914], [5.133, 4.388, 16.698], [0.188, 1.853, 25.595], [8.935, 5.958, 25.173], [5.439, 2.18, 23.784], [6.881, 6.092, 21.332], [7.275, 7.659, 20.213], [5.438, 5.957, 25.174], [8.937, 2.181, 23.782], [0.185, 4.662, 25.541], [7.193, 8.82, 21.928], [10.204, 4.549, 15.035], [3.67, 3.465, 21.945], [1.936, 7.426, 23.78], [0.165, 0.729, 21.165], [7.186, 8.546, 24.07], [1.685, 5.086, 14.917], [10.494, 7.612, 18.038], [5.61, 0.817, 17.544], [8.3, 8.169, 15.984], [1.804, 2.662, 17.468], [6.811, 9.744, 15.071], [5.276, 0.755, 15.28], [7.973, 0.504, 16.256], [5.802, 5.614, 13.604], [1.752, 6.083, 17.153], [3.528, 7.626, 19.992], [2.14, 5.318, 12.817], [3.996, 2.009, 14.116], [8.905, 6.365, 19.801], [2.649, 0.969, 12.354], [8.648, 2.602, 17.082], [3.967, 7.199, 17.837], [3.626, 1.635, 18.184], [8.349, 4.707, 16.029], [10.304, 6.642, 15.588], [6.205, 3.972, 12.32], [2.5, 8.909, 12.777], [8.407, 2.746, 11.558], [8.004, 1.084, 18.768], [4.869, 3.927, 14.843], [1.752, 6.185, 19.544], [9.402, 9.962, 17.689], [0.071, 1.23, 17.304], [8.782, 6.28, 17.448], [0.435, 0.853, 14.878]]}, "structure_after_r2SCAN": {"cell_angstrom": [10.5, 10.5, 31.0], "elements": "O Si O O O O O O O O O O O Si Si Si O O Si Si O O O O Si Si O Si Si O Si O Si O O O O Si O Si Si O O O Si O O O O O Si O O O O O O O Si O Si O Si O O Si Si Si Si O O O Hf O O Hf Hf O O O O O O O O O O O O Hf O O O Hf O Hf O O O O O O Hf O Hf O O Hf Hf Hf O O Hf O O O Hf Hf O O O O Hf O Hf Hf O Hf O Hf O Hf O O Hf Hf O O O Hf O O O Hf O O Gd O Gd Gd O O Gd Gd Gd Gd Gd O O Gd O O O O O O O O O O Gd O Gd Gd", "tags": "011001110001000011001101111100011001001110000010100101100001111000110011111211222221112122211112112122211122112122221122112121221122211222111212111111111111111111111111111111", "positions_angstrom": [[9.02, 7.674, 6.283], [8.234, 8.286, 12.434], [3.768, 8.222, 10.596], [6.569, 7.898, 8.893], [5.704, 0.952, 7.934], [5.306, 8.871, 16.656], [9.484, 8.025, 13.411], [2.647, 1.796, 9.854], [7.184, 9.766, 6.345], [5.627, 4.313, 5.717], [6.888, 3.154, 7.602], [0.245, 10.261, 12.709], [9.786, 10.264, 6.242], [10.114, 6.482, 6.621], [3.222, 9.884, 6.563], [6.782, 3.162, 5.973], [7.684, 9.861, 12.696], [9.397, 2.625, 14.877], [4.653, 4.762, 6.982], [9.652, 3.538, 6.257], [5.019, 6.174, 10.185], [2.453, 5.934, 10.974], [3.261, 10.345, 8.115], [5.975, 2.73, 9.967], [3.982, 8.295, 12.205], [3.346, 6.761, 9.954], [1.685, 9.921, 10.387], [9.481, 8.009, 15.052], [9.175, 4.836, 8.879], [6.327, 1.685, 5.483], [5.993, 0.391, 6.411], [6.838, 10.09, 10.24], [1.633, 10.021, 12.016], [0.166, 2.249, 6.116], [3.303, 5.57, 6.558], [-0.194, 9.246, 15.659], [5.41, 5.811, 7.948], [2.508, 6.942, 6.975], [5.305, 6.199, 15.925], [6.708, 2.792, 11.425], [7.699, 8.865, 9.56], [2.224, 7.022, 8.568], [3.272, 8.268, 6.483], [9.987, 6.098, 8.213], [8.67, 9.215, 6.773], [1.891, 0.118, 5.942], [8.469, 8.152, 10.83], [4.352, 3.371, 7.819], [6.114, 1.392, 12.121], [10.084, 5.055, 5.811], [0.534, 0.724, 6.645], [9.869, 4.463, 10.244], [1.067, 7.062, 6.264], [2.945, 3.331, 12.174], [4.25, 6.964, 13.098], [8.748, 9.251, 8.395], [8.274, 3.358, 5.402], [9.363, 3.619, 7.841], [5.638, 2.512, 8.408], [0.528, 2.419, 11.363], [6.397, 10.349, 11.764], [5.165, 9.471, 12.427], [9.779, 3.464, 11.49], [4.597, 10.316, 5.843], [0.81, 0.624, 8.275], [6.348, 6.304, 9.148], [2.139, 2.245, 11.334], [5.066, 7.346, 17.1], [2.168, 0.381, 9.164], [7.698, 5.417, 9.143], [7.028, 7.425, 13.029], [10.028, 4.397, 12.775], [-0.296, 7.29, 19.928], [5.057, 8.62, 19.727], [2.742, 4.308, 17.137], [1.427, 0.5, 24.923], [1.289, 9.94, 21.288], [-0.275, 5.798, 21.337], [3.176, 6.899, 25.355], [3.176, 9.706, 25.296], [6.675, 9.708, 25.303], [6.678, 1.649, 25.354], [3.177, 4.456, 25.301], [6.721, 3.397, 21.698], [1.592, 3.179, 19.58], [4.94, 3.417, 19.678], [8.417, 4.503, 23.347], [1.274, 8.715, 19.733], [8.426, 7.224, 23.54], [8.426, 0.502, 24.926], [4.925, 9.751, 23.342], [6.919, 0.687, 21.288], [8.089, 3.494, 19.422], [4.899, 9.942, 21.21], [-0.39, 8.532, 21.723], [1.427, 5.751, 24.928], [5.753, 2.905, 16.882], [3.182, 5.674, 21.106], [8.416, 9.752, 23.341], [8.409, 8.86, 19.634], [6.675, 4.458, 25.309], [4.926, 4.502, 23.346], [4.928, 0.501, 24.927], [-0.415, 4.368, 16.969], [3.298, 2.128, 19.878], [3.235, 8.662, 21.72], [3.177, 1.647, 25.353], [-0.322, 3.087, 23.828], [8.533, 10.016, 21.315], [1.349, 4.541, 21.061], [1.424, 4.498, 23.345], [6.274, 6.862, 18.124], [3.179, 8.336, 23.824], [1.428, 1.972, 23.536], [4.927, 7.224, 23.542], [1.424, 9.747, 23.34], [4.841, 4.594, 21.329], [8.55, 4.531, 21.117], [-0.325, 9.706, 25.293], [-0.322, 6.899, 25.353], [2.935, 0.558, 21.065], [4.992, 0.87, 19.728], [-0.323, 8.336, 23.823], [1.834, 1.738, 15.205], [6.677, 3.092, 23.83], [6.657, 2.154, 19.936], [6.678, 6.9, 25.356], [3.178, 3.088, 23.827], [-0.379, 3.38, 21.676], [4.517, 4.358, 16.438], [-0.321, 1.647, 25.352], [8.426, 5.753, 24.931], [4.929, 1.974, 23.541], [6.194, 5.974, 21.05], [6.796, 7.509, 20.018], [4.928, 5.752, 24.931], [8.427, 1.976, 23.539], [-0.324, 4.457, 25.298], [6.7, 8.658, 21.719], [9.912, 4.527, 14.754], [3.185, 3.234, 21.717], [1.427, 7.221, 23.538], [-0.326, 0.516, 20.937], [6.676, 8.341, 23.827], [1.377, 5.056, 14.846], [9.991, 7.427, 17.908], [5.143, 0.661, 17.337], [8.008, 8.09, 15.813], [1.269, 2.55, 17.292], [6.373, 9.514, 14.763], [4.892, 0.591, 15.118], [7.652, 0.384, 15.837], [6.202, 5.577, 13.766], [1.266, 6.041, 17.01], [3.08, 7.419, 19.814], [2.675, 5.351, 13.044], [3.641, 1.935, 14.046], [8.404, 6.199, 19.704], [2.518, 0.922, 12.284], [8.142, 2.488, 16.75], [3.554, 7.037, 17.62], [3.118, 1.467, 17.982], [7.877, 4.926, 15.27], [10.021, 6.561, 15.479], [6.302, 4.042, 12.3], [2.551, 8.888, 12.749], [8.349, 2.662, 11.382], [7.3, 0.996, 18.381], [4.231, 4.135, 14.512], [1.252, 5.998, 19.386], [8.865, 9.842, 17.461], [-0.484, 1.167, 17.153], [8.362, 6.096, 17.218], [-0.039, 0.747, 14.656]]}, "run_times": ["melt and quench of 2 cells with the learned potential PET-MAD, 64 runs (174 atoms): 2,160 to 6,438 s each on 4 vCPUs (AMD EPYC, Intel Xeon).", "r²SCAN relaxation in VASP, 128 runs (174 atoms): 1,332 to 7,507 s each on 16 vCPUs (AMD EPYC, Intel Xeon).", "HSE06 single point in VASP, 4 runs (174 atoms): 1,498 to 1,744 s each on 16 vCPUs (AMD EPYC)."]}